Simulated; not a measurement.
{"formula": "Cs2TlMgCl5", "space_group": "Immm", "property": "relaxed structure and formation energy", "method": {"name": "r²SCAN+rVV10", "program": "our DFT code"}, "notes": ["A learned potential took the relaxation's first steps, and DFT finished it. No distortion of lower symmetry was looked for, except any that an order of spins or orbitals brings, so the crystal may be unstable against one.", "The values with spin–orbit coupling rest on a further run, with no atom moved. All the others leave it out. In our tests on six compounds, our DFT code and VASP differed by 0.01 eV per atom on average in the coupling's effect on the formation energy.", "The hull is built from a list of measured and predicted phases of these elements, in the same method. Most of those were relaxed by a learned potential and then loosely by DFT, which in a few left the potential's cell as it was.", "Without spin–orbit coupling, which lowers free atoms of Tl, Pb, Bi and Po, the cohesive energy is too high.", "A label such as Cl1 counts that element's sites, in the structure's order.", "The formation energy is relative to bcc Cs, hcp Tl, hcp Mg and Cl₂ molecules.", "Our list of phases has no other structure of this formula, so none was compared.", "Without spin–orbit coupling, the gap in r²SCAN+rVV10 of a halide of Tl or Pb is typically about 10% too narrow.", "With spin–orbit coupling a gap in r²SCAN+rVV10 is usually too narrow, so it needn't be nearer the real one than the gap without."], "values": {"formation_energy_eV_per_atom": -2.03, "energy_above_hull_meV_per_atom": 67, "cohesive_energy_eV_per_atom": 3.39, "band_gap_eV": 4.46, "gap_is_direct": false, "least_direct_gap_eV": 4.51, "density_g_per_cm3": 3.92, "volume_Å3_per_atom": 31.64, "magnetic_order": "none", "formation_energy_with_spin_orbit_eV_per_atom": -2.008, "band_gap_with_spin_orbit_eV": 4.25, "least_direct_gap_with_spin_orbit_eV": 4.3, "dimensions_of_bonding": 3, "is_polar": false, "nearest_neighbours_Å": {"Mg–Cl": 2.45, "Cs–Cl": 3.37, "Tl–Cl": 3.52}, "neighbours": {"Cs": "7 Cl (1 at 3.37, 2 at 3.41 and 4 at 3.44 Å)", "Tl": "10 Cl (8 at 3.52 and 2 at 3.63 Å)", "Mg": "6 Cl (2 at 2.45 and 4 at 2.52 Å) [MgCl₆ octahedron]", "Cl1": "2 Mg at 2.45 Å (180° apart), 2 Cs at 3.37 Å and 2 Tl at 3.63 Å", "Cl2": "1 Mg at 2.52 Å, 3 Cs (1 at 3.41 and 2 at 3.44 Å) and 2 Tl at 3.52 Å"}, "lowest_mixture_of_other_formulas": [{"formula": "CsMgCl3", "space_group": "P6_3/mmc", "share_of_atoms": 0.556, "formation_energy_eV_per_atom": -2.352, "structure_is_from": "the Materials Project"}, {"formula": "CsCl", "space_group": "Pm-3m", "share_of_atoms": 0.222, "formation_energy_eV_per_atom": -2.341, "structure_is_from": "the Materials Project"}, {"formula": "TlCl", "space_group": "Pm-3m", "share_of_atoms": 0.222, "formation_energy_eV_per_atom": -1.214, "structure_is_from": "the Materials Project"}], "energy_above_that_mixture_meV_per_atom": 67}, "structure": {"cell": {"a": 4.892, "b": 7.265, "c": 16.022}, "sites": [["Cs", "4i", 0, 0, 0.2896], ["Tl", "2b", 0, 0.5, 0.5], ["Mg", "2d", 0.5, 0, 0.5], ["Cl", "2c", 0.5, 0.5, 0], ["Cl", "8l", 0, 0.2512, 0.11]], "relaxed_in": "r²SCAN+rVV10", "before_relaxation": {"source": "a calculated one from the Alexandria database", "space_group": "Immm", "cell": {"a": 5.021, "b": 7.499, "c": 16.19}, "sites": [["Cs", "4i", 0, 0, 0.2902], ["Tl", "2b", 0, 0.5, 0.5], ["Mg", "2d", 0.5, 0, 0.5], ["Cl", "2c", 0.5, 0.5, 0], ["Cl", "8l", 0, 0.2567, 0.1106]]}}, "notes_on_the_results": {"notes": ["Through its 10 Cl, Tl shares faces with 2 Tl and 4 Mg, and corners with 2 Tl. Through its 6 Cl, Mg shares faces with 4 Tl, and corners with 2 Mg (Mg–Cl–Mg 180°). That count leaves out Cs.", "No moments survive from a start with parallel spins.", "The band gap is indirect, from Γ to the zone-boundary point k = (0, 0, 1). The least direct gap lies at the zone-boundary point k = (0, 0, 1). Here k is in the reciprocal axes of the conventional cell."], "on_the_method": {"known_error": "On compounds with a large volume per atom in our tests, it missed measured formation enthalpies by 0.06 eV per atom and volumes by 1.7% on average. Its competing phases and elements may have used any of our builds. Put on one zero, their energies agreed within 0.13 meV per atom in nine of ten, but about one magnetic run in fifty ended in another state."}}, "run_times": {"relaxation_and_ground_state": ["The learned potential PET-MAD, first guess at the structure, which DFT may not use (9 atoms): 13 s on 4 vCPUs (Intel Xeon).", "Our DFT code, r²SCAN+rVV10 single point, 2 runs (9 atoms): 6 s (24 k-points) and 12 s (45 k-points, spin-polarised) on 4 vCPUs (Intel Xeon).", "Our DFT code, r²SCAN+rVV10 relaxation (9 atoms, 45 k-points, 5 steps): 15 s on 4 vCPUs (Intel Xeon).", "Our DFT code, r²SCAN+rVV10 relaxation (9 atoms, 135 k-points, 2 steps): 5 s on 16 vCPUs (Intel Xeon).", "Our DFT code, r²SCAN+rVV10 single point with band energies (9 atoms, 48 k-points, bands at 61 k-points): 8 s on 16 vCPUs (Intel Xeon).", "Our DFT code, r²SCAN+rVV10 single point with band energies (9 atoms, 48 k-points, bands at 8 k-points): 8 s on 4 vCPUs (Intel Xeon).", "Our DFT code, r²SCAN+rVV10+SOC single point with band energies, 2 runs (9 atoms, 24 k-points): 10 s (bands at 11 k-points) and 13 s (with a search for the band edges over many further k-points) on 16 vCPUs (Intel Xeon).", "Together these used 13 vCPU-minutes."]}}